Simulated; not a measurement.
{"formula": "RhSbP", "space_group": "P2_1/c", "property": "point defect", "of": {"defect": "S on P's site"}, "method": {"name": "DD-RSH-CAM supercell at one k-point, with the atoms held where r²SCAN left them after a search in PBEsol, and corrected for its size", "program": "VASP 6.6.1, with our DFT code for the band gap and the permittivities, and pydefect 0.10.1 for the correction", "known_error": "Seventeen donors' levels were 0.19 eV from measured ones on average, but the six deeper than 0.1 eV were 0.4 off and the worst 1.7."}, "notes": ["Charges from +1 to −1 were calculated, in a supercell of 72 atoms whose images lie 11.5 Å apart. There, at one mean-value k-point, away from Γ, VASP relaxed ten defect structures with PBEsol, and then, with r²SCAN, the best at each charge that the defect held. A relaxation stops, often at its first step in the second functional, once it is predicted to gain under 4 meV more in the first or 8 meV in the second, and that gain is counted. One that runs out of steps may have up to 50 meV left. The size correction (after Kumagai and Oba) uses a static permittivity of 30 to 32 by axis.", "Only the nearest neighbours are listed, so longer bonds may be left out."], "caution": "Some of these results are doubtful; see the notes after them.", "structure": {"cell": {"a": 6.239, "b": 6.199, "c": 6.256, "beta": 113.52}, "sites": [["Rh", "4e", 0.2058, 0.0158, 0.2032], ["Sb", "4e", 0.3421, 0.6237, 0.1402], ["P", "4e", 0.1488, 0.1364, 0.8273]], "relaxed_in": "r²SCAN", "starting_structure": "a calculated one from the Alexandria database"}, "values": {"host_band_gap_eV": 0.46, "stable_charges": [1, 0], "further_charges_may_be_stable": true, "transition_levels": [{"charges": "+1/0", "above_valence_band_eV": null, "below_conduction_band_eV": null}]}, "ground_state": {"method": "r²SCAN", "program": "our DFT code", "energy_above_hull_meV_per_atom": 0, "magnetic_order": "none"}, "notes_on_the_results": {"notes": ["VASP then ran DD-RSH-CAM on two of the defect's structures and on the perfect cell, with the atoms held. Those are the states that were stable in r²SCAN or might become so, and the hybrid hasn't tested any other charge. The valence-band top is the perfect cell's highest level, moved by r²SCAN's step from its k-point to the true top, and the gap of 0.5 eV is DD-RSH-CAM's by our DFT code. These values leave out spin–orbit coupling, which narrows the ground state's gap by 0.04 eV. DD-RSH-CAM's share of exact exchange falls from 100% at short range to 4% at long range, which is the inverse of the crystal's electronic permittivity, and is half way between at 0.3 Å. Where a band edge is made of d levels whose shell isn't full, DD-RSH-CAM's gap can be far too wide: by 1 to 3 eV in the monoxides from MnO to NiO (Liu et al., 2020, J. Phys.: Condens. Matter 32, 015502). In our tests it is 0.7 eV too wide in TiO₂, whose shell is empty, and in LiCoO₂, whose cobalt has no moment, it is 6.5 eV where HSE06 gives 4.2.", "A carrier that is widely spread in r²SCAN isn't shown to be localised in the hybrid. In so small a cell its exchange with itself and the size correction then make its level too deep, so that isn't settled.", "As the Fermi level rises through the gap, the defect's charge goes from +1 to 0. (+1/0) isn't settled, and came out 0.35 eV above the valence-band top and 0.11 eV below the conduction-band bottom. No negative state was found to be stable in the gap.", "Counting from the valence-band top, the study from r²SCAN's energies, in HSE06's gap of 0.7 eV, has (+1/0) at 0.61 eV. That puts (+1/0) 0.12 eV below HSE06's conduction-band bottom.", "At a charge of +1, it has 3 Rh at 2.33 to 2.40 Å and 1 Sb at 2.57 Å, where P had 3 Rh at 2.35 Å and 1 Sb at 2.56 Å. At a charge of 0, with one unpaired electron and 39% of the atoms' spin on two Rh and one S, it has 3 Rh at 2.38 to 2.41 Å and 1 Sb at 2.55 Å, where P had 3 Rh at 2.35 Å and 1 Sb at 2.56 Å.", "This method has missed carriers that trap themselves on low-spin Co in its oxides, so it may miss one on Rh here, and a level near a band edge may in truth be deeper. At a charge of −1 the extra electrons spread widely from each of the search's usual starting structures that settled in PBEsol, whose conduction band lies too low. So four distorted starting structures were relaxed again at a k-point where that band lies 0.22 eV higher. None gave a settled structure with those electrons localised in the gap. A DX centre isn't ruled out.", "The remaining notes are on the crystal's structure and ground state.", "Without spin–orbit coupling, a narrow gap in r²SCAN of a compound of Sb, Te, Hg or Tl can be too wide as well as too narrow."]}, "run_times": {"this_property": ["Our DFT code, r²SCAN DFPT permittivity and Born charges with their ground state (12 atoms, 180 k-points, 900-point k-mesh for the density and further k-points of its own for the field's response): 2.2 min on 16 vCPUs (AMD EPYC).", "Our DFT code, RPA@r²SCAN dielectric matrix at one q-point with its ground state (12 atoms, 4 k-points, 926 empty bands, 150 eV screening cutoff): 27 s on 16 vCPUs (AMD EPYC).", "Our DFT code, DD-RSH-CAM single point (12 atoms, 72 k-points): 1.9 min on 16 vCPUs (AMD EPYC).", "Our DFT code, DD-RSH-CAM's screened stand-in single point with band energies (12 atoms, 72 k-points, bands at 8 k-points): 3.5 min on 16 vCPUs (AMD EPYC).", "Our DFT code, r²SCAN single point (12 atoms, 48 k-points): 12 s on 4 vCPUs (AMD EPYC).", "Our DFT code, HSE06 single point with band energies (12 atoms, 72 k-points, bands at 8 k-points): 3.5 min on 16 vCPUs (AMD EPYC).", "Our DFT code, r²SCAN single point with band energies (12 atoms, 96 k-points, bands at 4 k-points): 10 s on 4 vCPUs (AMD EPYC).", "Our DFT code, r²SCAN DFPT Γ-point phonons, permittivity and Born charges with their ground state (12 atoms, 180 k-points, 900-point k-mesh for the density and further k-points of its own for the field's response): 3.4 min on 16 vCPUs (AMD EPYC).", "pydefect, finite-size charge corrections, 11 runs: 2 s each on 4 vCPUs, summing to 22 s.", "Its runs, timed or not, include those on the perfect crystal, and the semilocal search for the defect's structures."]}}